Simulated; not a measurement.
{"material": "amorphous Si₈₉Y₁₁ oxide", "family": "silicate glasses and oxynitrides", "design": {"base": "Si", "second": "Y", "second_percent": 11, "third": null, "third_percent": 0, "fourth": null, "fourth_percent": 0, "nitrogen": 0}, "nominal_atomic_percent": {"O": 66.04, "Si": 30.22, "Y": 3.74}, "method": "One cell of this glass, which learned potentials quenched from the melt and DFT then relaxed. One cell's values scatter about the glass's. Springs kept the hot anions from pairing. So fast a quench leaves more disorder than a real glass has, and the composition may really crystallise or unmix. VASP then calculated the cells in r²SCAN+rVV10 at one k-point, without spin. A cell counts as relaxed if no force is over 0.15 eV/Å. A learned potential proposes how the ions follow a strain or a field, and directions in which it slides are pinned. That can leave one cell's modulus a fifth too high. The moduli are Voigt's averages, an upper bound. Neighbours are counted within 1.32 times the cation's usual distance to its three nearest anions, and their means are over the cations. The mean bond length averages each kind of bond's median. The formation energy is from the elements' crystals and molecules, whose runs had their own cutoff and k-meshes, with no correction. The electrons' responses are plain r²SCAN's. The spectrum is of independent electrons on a finer mesh, with the empty bands raised by HSE06's shift. Tauc's line is fitted where α is 30,000 to 200,000 per cm, and no gap is given where it ends well below the cells' lowest transitions. The index is at 633 nm, from ε∞ in a finite field, with that spectrum's dispersion.", "check_against_measurements": {"summary": "Against measurements on dense films and bulk glasses of oxides and oxynitrides, this method's mean error, and its root-mean-square error in a change, were: density 1% low and 5% (45 cases); Young's modulus 18% low and 21% (29 cases); index 1% high and 3% (34 cases); dielectric constant κ 3% low and 37% (76 cases); Tauc gap 13% low and 23% (31 cases, and 1 with no value). Over amorphous materials of all sorts, they were 1% high and 2% for 50 bond lengths, and 1% high and 13% for 53 coordination numbers. No formation energy or thermal conductivity was compared.", "properties": {"density": {"bar": "met", "least_change_taken_as_resolved": "12%"}, "Young's modulus": {"bar": "missed, with an error in a change of 21% (23% among films), against a bar of 11% and 64% for predicting no change", "least_change_taken_as_resolved": "26%"}, "refractive index": {"bar": "missed, with an error in a change of 4.1% among films, against a bar of 3.5% and 19% for predicting no change", "least_change_taken_as_resolved": "7%"}, "dielectric constant κ": {"bar": "missed, with an error in a change of 37% (45% among films), against a bar of 15% and 90% for predicting no change", "least_change_taken_as_resolved": "57%"}, "Tauc gap": {"bar": "missed, with an error in a change of 23%, against a bar of 9% and 39% for predicting no change", "least_change_taken_as_resolved": "26%"}, "mean bond length": {"bar": "missed, with an error in a change of 2.7% among films, against a bar of 2% and 22% for predicting no change", "least_change_taken_as_resolved": "4%"}, "mean coordination number": {"bar": "missed, with an error in a change of 13% (15% among films), against a bar of 10% and 69% for predicting no change", "least_change_taken_as_resolved": "17%"}}}, "atoms_in_the_cell": {"O": 66, "Si": 30, "Y": 4}, "density_g_per_cm3": 2.519, "youngs_modulus_gpa": 54.447, "mean_coordination": 4.147, "mean_bond_length_angstrom": 1.711, "formation_energy_ev_per_atom": -3.054, "static_dielectric_constant": 4.86, "refractive_index": 1.516, "tauc_gap_ev": 7.062, "bulk_modulus_gpa": 28.751, "shear_modulus_gpa": 22.986, "electronic_dielectric_constant": 2.27, "hse06_gap_between_levels_at_gamma_ev": 6.319, "failures": [], "structure_from_the_learned_potential": {"cubic_cell_side_angstrom": 11.43, "positions_angstrom": {"O": [[5.088, 0.022, 10.898], [10.918, 9.364, 5.722], [2.697, 9.429, 4.907], [0.606, 1.552, 0.814], [11.233, 4.347, 11.139], [6.648, 10.574, 8.897], [2.493, 0.182, 10.801], [1.547, 10.01, 7.18], [10.053, 8.958, 3.241], [7.904, 2.345, 7.169], [8.374, 9.686, 5.047], [3.65, 7.118, 9.432], [0.248, 6.156, 1.476], [8.378, 3.859, 9.175], [1.864, 2.779, 10.298], [5.231, 5.728, 4.616], [0.822, 5.069, 5.738], [6.93, 5.461, 11.275], [3.999, 10.888, 6.697], [1.126, 2.054, 3.396], [6.75, 1.702, 9.556], [10.599, 4.332, 7.752], [5.104, 6.241, 7.253], [9.714, 10.723, 1.315], [7.142, 2.487, 4.638], [10.649, 11.141, 7.6], [9.163, 5.522, 1.24], [5.085, 8.106, 0.654], [8.513, 8.666, 8.51], [6.575, 7.97, 4.245], [0.901, 7.625, 9.627], [0.636, 10.668, 2.669], [1.241, 7.827, 3.211], [8.555, 8.734, 11.346], [0.339, 0.837, 9.653], [2.589, 6.888, 5.241], [10.821, 3.667, 2.164], [1.979, 6.105, 7.784], [3.713, 8.438, 7.233], [2.406, 7.705, 0.878], [0.054, 2.602, 5.874], [7.637, 11.274, 11.233], [3.914, 0.883, 4.513], [7.566, 3.577, 1.81], [9.543, 7.271, 5.252], [9.841, 4.548, 5.226], [6.744, 6.135, 2.291], [5.896, 3.882, 6.499], [3.81, 8.071, 3.022], [2.129, 5.363, 10.392], [9.956, 10.477, 10.116], [1.801, 3.808, 1.261], [5.926, 8.085, 8.923], [11.362, 8.699, 1.029], [10.04, 1.486, 3.943], [3.401, 4.612, 6.125], [3.566, 1.154, 1.525], [3.531, 10.098, 1.317], [5.831, 10.53, 4.758], [5.735, 1.219, 6.465], [9.574, 6.157, 9.512], [6.526, 8.999, 6.7], [0.671, 0.243, 5.317], [8.484, 5.69, 7.152], [7.743, 5.546, 4.531], [9.28, 1.381, 9.151]], "Si": [[3.759, 0.065, 0.393], [4.947, 5.095, 6.101], [11.079, 4.101, 6.231], [3.763, 8.457, 1.413], [1.444, 4.12, 11.091], [4.882, 0.214, 5.553], [10.403, 0.265, 9.097], [10.654, 4.967, 1.103], [2.086, 6.611, 9.341], [6.806, 9.312, 5.142], [1.352, 1.317, 10.784], [0.024, 1.569, 4.615], [0.764, 2.732, 1.931], [6.495, 0.2, 10.127], [6.657, 2.489, 6.132], [8.904, 10.314, 11.418], [7.046, 9.148, 8.214], [0.22, 10.585, 6.456], [4.583, 7.461, 8.166], [6.503, 6.395, 3.867], [7.537, 5.055, 1.254], [9.259, 5.022, 8.463], [10.835, 9.856, 2.126], [9.72, 8.826, 4.799], [0.968, 7.581, 1.615], [2.587, 7.999, 4.092], [8.035, 2.334, 8.773], [2.202, 5.685, 6.256], [2.99, 9.678, 6.532], [8.893, 5.855, 5.609]], "Y": [[8.728, 3.143, 3.529], [2.579, 0.099, 3.125], [10.239, 8.113, 9.801], [6.72, 7.496, 10.992]]}}, "structure_relaxed_by_dft": {"cubic_cell_side_angstrom": 11.411, "positions_angstrom": {"O": [[5.068, 0.014, 10.864], [10.908, 9.342, 5.704], [2.696, 9.419, 4.901], [0.605, 1.544, 0.816], [11.212, 4.329, 11.115], [6.658, 10.554, 8.885], [2.471, 0.15, 10.776], [1.545, 9.982, 7.179], [10.049, 8.919, 3.22], [7.908, 2.365, 7.154], [8.367, 9.667, 5.016], [3.656, 7.115, 9.425], [0.234, 6.149, 1.465], [8.355, 3.859, 9.183], [1.878, 2.767, 10.286], [5.211, 5.715, 4.608], [0.8, 5.077, 5.741], [6.902, 5.429, 11.236], [3.995, 10.883, 6.688], [1.126, 2.053, 3.399], [6.722, 1.706, 9.527], [10.571, 4.326, 7.758], [5.105, 6.232, 7.24], [9.7, 10.709, 1.319], [7.128, 2.492, 4.624], [10.625, 11.12, 7.582], [9.127, 5.496, 1.243], [5.091, 8.095, 0.649], [8.526, 8.656, 8.476], [6.556, 7.958, 4.227], [0.911, 7.63, 9.63], [0.642, 10.654, 2.67], [1.238, 7.82, 3.199], [8.536, 8.728, 11.335], [0.328, 0.848, 9.631], [2.582, 6.88, 5.234], [10.8, 3.659, 2.162], [1.974, 6.113, 7.777], [3.723, 8.427, 7.221], [2.411, 7.678, 0.87], [0.074, 2.597, 5.883], [7.62, 11.278, 11.221], [3.907, 0.908, 4.512], [7.521, 3.552, 1.803], [9.537, 7.248, 5.244], [9.811, 4.52, 5.229], [6.718, 6.124, 2.274], [5.881, 3.871, 6.497], [3.81, 8.056, 3.018], [2.125, 5.358, 10.376], [9.931, 10.47, 10.103], [1.801, 3.802, 1.263], [5.939, 8.068, 8.907], [11.355, 8.694, 1.009], [10.027, 1.48, 3.953], [3.382, 4.601, 6.124], [3.542, 1.155, 1.504], [3.527, 10.074, 1.315], [5.814, 10.515, 4.738], [5.754, 1.205, 6.461], [9.548, 6.158, 9.522], [6.528, 8.992, 6.682], [0.684, 0.24, 5.314], [8.461, 5.683, 7.148], [7.725, 5.539, 4.518], [9.251, 1.38, 9.133]], "Si": [[3.744, 0.053, 0.383], [4.93, 5.081, 6.093], [11.054, 4.09, 6.236], [3.763, 8.436, 1.408], [1.448, 4.111, 11.074], [4.879, 0.224, 5.542], [10.377, 0.269, 9.077], [10.623, 4.955, 1.094], [2.092, 6.611, 9.336], [6.796, 9.301, 5.12], [1.35, 1.306, 10.764], [0.033, 1.568, 4.62], [0.763, 2.726, 1.934], [6.478, 0.206, 10.106], [6.656, 2.49, 6.122], [8.882, 10.31, 11.406], [7.053, 9.132, 8.194], [0.223, 10.562, 6.446], [4.59, 7.451, 8.156], [6.48, 6.38, 3.851], [7.498, 5.025, 1.241], [9.233, 5.022, 8.468], [10.826, 9.839, 2.118], [9.712, 8.799, 4.78], [0.97, 7.565, 1.602], [2.583, 7.989, 4.085], [8.014, 2.341, 8.76], [2.189, 5.682, 6.251], [2.992, 9.668, 6.529], [8.872, 5.836, 5.601]], "Y": [[8.71, 3.127, 3.506], [2.585, 0.107, 3.121], [10.237, 8.108, 9.794], [6.728, 7.467, 10.985]]}}, "run_times": ["melt and quench on the learned potential PET-MAD-S 1.6 (with VASP's single points, to correct its pressure), 6 runs (98 to 103 atoms): 5,059 to 6,545 s each on 4 vCPUs (AMD EPYC).", "r²SCAN+rVV10 relaxation in VASP, 6 runs (98 to 103 atoms): 278 to 855 s each on 16 vCPUs (AMD EPYC, Intel Xeon).", "r²SCAN response to a field in VASP, 4 runs (100 to 103 atoms): 1,241 to 1,868 s each on 16 vCPUs (AMD EPYC, Intel Xeon).", "r²SCAN+rVV10 force constants in VASP, 4 runs (100 to 103 atoms): 629 to 836 s each on 16 vCPUs (AMD EPYC, Intel Xeon).", "r²SCAN+rVV10 elastic constants in VASP, 5 runs (98 to 103 atoms): 740 to 3,076 s each on 16 vCPUs (AMD EPYC, Intel Xeon).", "HSE06 levels in VASP, 4 runs (100 to 103 atoms): 157 to 246 s each on 16 vCPUs (AMD EPYC, Intel Xeon).", "r²SCAN optical spectrum in VASP, 4 runs (100 to 103 atoms): 540 to 932 s each on 16 vCPUs (AMD EPYC).", "r²SCAN response to a field in VASP (again, by damped steps, as the Born charges had missed their sum rule) (100 atoms): 1,736 s on 16 vCPUs (Intel Xeon).", "r²SCAN+rVV10 elastic constants in VASP, with no result: 735 s on 16 vCPUs (Intel Xeon)."]}